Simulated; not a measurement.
{"material": "amorphous Ge₃₄Sb₃₄Te₃₂", "nominal_atomic_percent": {"Ge": 34.0, "Sb": 34.0, "Te": 32.0}, "how_its_cells_were_made": "A learned potential (a NEP) cooled 6 melts of about 100 atoms (starting temperature 1200 K) at 0.7 K/ps, under 0.3 GPa, and another, PET-MAD, annealed them. VASP, in r²SCAN+rVV10 without spin, then relaxed each glass's atoms and volume at 0 K. The melts were cooled under a load, which was chosen to bring six trial glasses near their measured densities. So fast a quench leaves more disorder than a real glass has, and the composition may really crystallise or unmix.", "cell": "Number 5 of 6. One cell's values scatter about the glass's.", "atoms_in_the_cell": {"Ge": 34, "Sb": 34, "Te": 32}, "structure": {"method": "A learned potential's quench, last relaxed in r²SCAN+rVV10 by our DFT code.", "cubic_cell_side_angstrom": 14.577, "positions_angstrom": {"Ge": [[4.03, 6.33, 1.58], [6.89, 9.25, 10.52], [0.56, 0.1, 7.38], [7.52, 8.15, 3.58], [6.93, 9.71, 1.78], [6.65, 8.46, 14.29], [12.02, 1.05, 13.0], [2.5, 1.26, 8.32], [1.52, 8.67, 3.37], [13.62, 1.64, 6.26], [14.17, 12.95, 8.77], [4.93, 13.3, 1.9], [0.99, 5.01, 5.04], [12.01, 6.97, 10.88], [3.26, 3.96, 5.12], [0.66, 8.25, 13.41], [8.34, 10.37, 8.86], [9.4, 6.96, 9.09], [3.06, 2.36, 14.25], [6.75, 0.02, 8.44], [4.57, 9.16, 13.2], [10.25, 5.62, 1.77], [13.04, 13.31, 12.79], [5.44, 2.98, 8.43], [4.73, 10.79, 1.96], [0.12, 13.85, 10.99], [7.88, 6.04, 2.36], [8.92, 12.79, 5.26], [12.18, 2.89, 11.14], [1.22, 0.59, 13.82], [10.55, 9.19, 9.23], [4.63, 4.34, 3.06], [4.2, 0.38, 9.95], [12.53, 8.3, 3.23]], "Sb": [[1.87, 3.73, 9.12], [10.81, 1.4, 6.21], [1.42, 11.57, 14.13], [2.76, 9.27, 0.6], [3.87, 6.98, 11.84], [8.99, 11.32, 1.39], [11.54, 12.58, 8.65], [5.04, 7.62, 4.43], [4.17, 13.57, 5.29], [7.05, 10.51, 6.53], [4.14, 1.73, 6.27], [8.32, 12.1, 13.25], [8.13, 6.39, 6.83], [13.27, 11.51, 0.39], [7.0, 1.37, 12.33], [7.96, 3.65, 7.74], [11.42, 9.63, 6.73], [4.88, 10.86, 11.15], [12.9, 0.25, 2.41], [8.56, 9.18, 12.63], [6.34, 5.84, 0.17], [14.15, 4.27, 2.88], [6.14, 6.64, 10.15], [9.26, 9.87, 4.81], [0.7, 9.84, 11.11], [1.02, 5.8, 12.16], [3.12, 8.99, 9.84], [12.61, 8.98, 13.6], [8.08, 2.1, 0.4], [1.29, 12.96, 5.48], [5.74, 7.96, 7.19], [11.41, 4.43, 3.97], [10.76, 8.24, 1.2], [8.54, 6.07, 11.56]], "Te": [[1.1, 11.1, 7.69], [4.56, 2.81, 12.08], [14.34, 4.08, 7.21], [7.1, 4.06, 3.94], [8.65, 3.33, 10.61], [0.23, 1.98, 11.14], [13.61, 2.12, 0.34], [1.43, 7.46, 5.79], [13.99, 10.44, 3.55], [10.64, 1.85, 3.06], [5.71, 13.32, 13.86], [2.01, 13.56, 1.45], [4.73, 12.82, 7.99], [7.88, 13.45, 2.85], [11.29, 0.79, 9.07], [14.34, 6.93, 1.87], [2.61, 13.46, 11.58], [3.95, 5.14, 7.43], [14.37, 7.52, 9.7], [12.05, 7.13, 5.55], [11.49, 11.67, 11.41], [4.43, 1.95, 1.89], [12.85, 5.08, 12.86], [10.07, 4.02, 14.27], [10.02, 0.09, 14.43], [0.42, 1.4, 3.98], [7.78, 0.58, 5.95], [2.09, 4.75, 0.24], [3.93, 10.24, 4.41], [11.43, 5.38, 8.7], [8.26, 12.86, 9.81], [11.71, 13.43, 5.35]]}}, "density": {"method": "The volume that VASP's r²SCAN+rVV10 gave after the learned potential's quench.", "known_error": "It was about 4% under the measured density in 32 chalcogenide glasses and films.", "g_per_cm3": 5.73}, "thermal_conductivity": {"method": "Calculated by the harmonic theory of Allen and Feldman, in r²SCAN+rVV10 without spin, by our plane-wave PAW DFT code. That relaxed the cell's atoms again at its volume, to 0.003 eV/Å, and found its force constants by perturbation theory, at 300 eV and Γ. They were interpolated to 4×4×4 wavevectors. The long-ranged forces of the Born charges are left out in this cell, where the filled and empty levels at that k-point, which may be a defect's, lie within 0.5 eV, and the levels there are smeared by 0.05 eV. A mode's diffusivity sums its couplings to the others by the heat flux, and we gave that sum's delta function a Gaussian's standard deviation of 0.32 meV, which is four spacings of the lower half of the modes. The modes have Bose–Einstein statistics, and the structure is frozen at every temperature. Anharmonicity, the long free paths of sound waves, any electrons' heat and a film's interfaces are left out.", "known_error": "It usually reads low, and it failed its check on changes. For about 35 chalcogenide glasses and films at room temperature, it gave a median of about 0.75 of the measured value, and 0.6 to 1.15 for eight in ten. Most bulk selenides read about 0.7, as did Ge₂Sb₂Te₅, the best-measured film, while one laboratory's films and two Te-rich glasses mostly read high. It followed the changes among bulk Ge–Ga–Se glasses, but among like tellurides it did worse than assuming none. Other temperatures are unchecked, and many such glasses soften or crystallise below 600 K.", "at_300_k_w_per_m_k": 0.157, "along_x_y_and_z_at_300_k_w_per_m_k": [0.166, 0.157, 0.148], "by_temperature_w_per_m_k": {"100 K": 0.146, "150 K": 0.153, "200 K": 0.155, "250 K": 0.156, "300 K": 0.157, "400 K": 0.157, "500 K": 0.158, "600 K": 0.158}}, "run_times": ["r²SCAN+rVV10 relaxation, perturbation theory and Allen–Feldman sums in our DFT code (100 atoms): 1,053 s on 16 vCPUs (AMD EPYC)."]}